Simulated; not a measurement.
{"formula": "FeGa3", "space_group": "P4_2/mnm", "property": "a U for most anions' p and metals' d shells, and the gap", "method": {"name": "ACBN0, starting from the crystal as relaxed in r²SCAN", "program": "Octopus 16.4; Quantum ESPRESSO 7.5", "run_in": "PBEsol+U by ACBN0", "as_run": ["Octopus calculated a U, less its J, for each shell below, from its own orbitals and occupations by ACBN0, self-consistently in PBEsol, without spin or spin–orbit coupling and with no atom moved."], "by_quantity": ["band gap: PBEsol with ACBN0's U's; with no U on a p shell"], "in_general": "ACBN0 gives most anions' p shells and most metals' filled or filling d shells a U, from their Hartree–Fock energy, self-consistently in PBEsol without spin–orbit coupling. Its orbitals aren't orthogonalised, which can change gaps by 1 eV. A magnet starts from its ground state's order, and its orbitals' states aren't searched. On 67 crystals, four magnetic, our tests missed measured gaps by 0.5 eV on average, and by up to 2.4. Octopus calculates the U's and the bands, and Quantum ESPRESSO checks the gap with the same U's. Our own scripts read the gaps from them."}, "notes": ["Octopus calculated a U, less its J, for each shell below, from its own orbitals and occupations by ACBN0, self-consistently in PBEsol, without spin or spin–orbit coupling and with no atom moved.", "The band edges were sought on the k-mesh, and at the ground state's own edges and nearest valleys.", "No p shell gets a U in this crystal, so a gap between s and p bands stays about as narrow as in plain PBEsol."], "structure": {"cell": {"a": 6.185, "c": 6.495}, "sites": [["Fe", "4f", 0.157, 0.157, 0], ["Ga", "4c", 0, 0.5, 0], ["Ga", "8j", 0.3447, 0.3447, 0.2637]], "relaxed_in": "r²SCAN", "starting_structure": "a measured one from the Crystallography Open Database"}, "values": {"band_gap_by_ACBN0_in_eV": "0.55 (with no U on a p shell)", "mean_U_of_the_most_electronegative_anion's_p_shell_by_ACBN0_in_eV": null}, "notes_on_the_results": {"notes": ["Hubbard U: Fe 3d 6.43, Ga1 3d 20.10 and Ga2 3d 19.88 eV. No other shell gets one. A state counts towards a U by its share on that shell, so the U is smaller, often by half, where the shell's band mixes with another.", "Band gap: those U's give 0.55 eV (Quantum ESPRESSO, which checks it, gives 0.54 eV). It is indirect, and the least direct one is 1.13 eV. In plain PBEsol, on the same structure, the gap is 0.45 eV."]}, "run_times": {"this_calculation": ["Octopus, PBEsol ACBN0 self-consistent DFT+U ground state with a second run without U (16 atoms, 4×4×4 k-mesh, 36×36×38 real-space grid): 3.0 h on 32 vCPUs (Intel Xeon)."]}}